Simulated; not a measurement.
{"formula": "C25H20Cl4O8S4Si", "space_group": "I-4", "property": "Bader charges", "method": {"name": "r²SCAN+rVV10, with Bader's analysis of the density", "program": "our DFT code", "known_error": "In our tests on over 100 crystals, our DFT code's and VASP's mean charges of an element differed by 0.01 e in the median, and by about 0.3 e at most, in perchlorates, where our DFT code's match a calculation with all the electrons."}, "notes": ["Sites are numbered by element in the order of the structure's list, and are given only where an element's atoms differ by 0.05 e or more.", "A Bader charge is not an oxidation state: in a salt it's usually smaller, and in an alloy it also counts how the atoms share the space.", "Our own script averages the atoms' charges, and gives any maximum of the density on a bond between two like atoms of a non-metal or metalloid to those atoms.", "The remaining notes are on the crystal's structure and ground state.", "In a crystal of molecules, the gap in r²SCAN+rVV10 was typically 35 to 45% narrower than by G₀W₀ in our tests."], "values": {"mean_charges_e": {"H": 0.07, "Si": 3.0, "C": 0.16, "O": -1.15, "S": 0.31, "Cl": -0.14}, "charges_of_unlike_sites_e": {"H1": 0.12, "H2": 0.08, "H3": 0.07, "H4": 0.04, "H5": 0.06, "C1": 0.49, "C2": -0.86, "C3": -0.25, "C4": 0.55, "C5": 0.55, "C6": 0.46, "C7": 0.45}, "mean_basin_volumes_Å3": {"H": 6.8, "Si": 4.2, "C": 9.6, "O": 14.3, "S": 23.9, "Cl": 29.4}}, "structure": {"cell": {"a": 12.914, "c": 8.831}, "sites": [["H", "8g", 0.0702, 0.3598, 0.7212], ["H", "8g", 0.0689, 0.2643, 0.4355], ["H", "8g", 0.1081, 0.8598, 0.4282], ["H", "8g", 0.1798, 0.2642, 0.3161], ["H", "8g", 0.2136, 0.7709, 0.421], ["Si", "2a", 0, 0, 0], ["C", "2c", 0, 0.5, 0.25], ["C", "8g", 0.0016, 0.884, 0.8782], ["C", "8g", 0.0368, 0.2863, 0.7534], ["C", "8g", 0.0444, 0.765, 0.6872], ["C", "8g", 0.0664, 0.8614, 0.7588], ["C", "8g", 0.1285, 0.2159, 0.3851], ["C", "8g", 0.1591, 0.8101, 0.4957], ["O", "8g", 0.0752, 0.1437, 0.2884], ["O", "8g", 0.0982, 0.7294, 0.5655], ["S", "8g", 0.0864, 0.215, 0.8997], ["Cl", "8g", 0.0065, 0.388, 0.1337]], "relaxed_in": "r²SCAN+rVV10", "starting_structure": "a measured one from the Crystallography Open Database"}, "ground_state": {"method": "r²SCAN+rVV10", "program": "our DFT code", "energy_above_hull_meV_per_atom": 398, "magnetic_order": "none"}, "notes_on_the_results": {"notes": ["The basins leave out 4% of the cell, where the density is under 0.001 electrons per bohr³."]}, "run_times": {"this_property": ["Our DFT code, r²SCAN+rVV10 single point with Bader charges (62 atoms, 48 k-points): 96 s on 16 vCPUs (Intel Xeon)."]}}